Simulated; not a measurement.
{"material": "TaB₂ on 6H-SiC(0001)", "family": "contacts to silicon carbide", "design": {"semiconductor": "6H-SiC", "face": "(0001)", "contact": "TaB2"}, "name": "TaB₂ on 6H-SiC(0001)", "semiconductor": "6H-SiC", "semiconductor_face": "(0001)", "contact": "TaB2", "contact_structure": "AlB₂ type", "contact_space_group": "P6/mmm", "spin": "none, so any magnetic order is left out", "terminating_element": null, "segregated_element": null, "method": "Periodic cells of alternating semiconductor and contact, each with two interfaces and its own orientation of the contact, which takes the strain. The learned potential PET-MAD chose each cell's endings and arrangement. Our DFT code then relaxed all but the semiconductor's middle in r²SCAN (PAW, 480 eV). A barrier joins r²SCAN's Fermi level to the bulk's HSE06 band edges through the electrostatic potential in that middle, with spin–orbit coupling in the valence edge. It is the named face's, and the interface energy is the mean of that face's and the opposite one's. The interface energy is against the bulk semiconductor and the strained contact, whose strain energy is the learned potential's, at the chemical potentials given, which are in the middle of any range that is left free, and against the pure element for any added atoms. That with no reservoir has each cell at the potentials that favour it least, of those that the two crystals allow. A relaxation has settled once its forces are under 0.12 eV/Å and the next step promises under 0.03 eV, or once they are under 0.35 eV/Å and two steps have gained under 0.03 eV.", "check_against_measurements": {"summary": "This method failed its comparison with measurements on such contacts. Against 8 published barriers of cleanly laid or reacted contacts on bare 6H-SiC, it was 0.39 eV off (root mean square), and 0.18 eV too high on average. Seven more, on oxygen-covered 3C-SiC, were 0.71 eV too low. Over all 15, the difference between two contacts was 0.51 eV off, which is worse than the 0.41 eV of predicting none, and had the right sign in only 12 of 23 pairs that differ by 0.2 eV or more. Most compounds, and interface energies, are unchecked. The calculated gaps are 0.11 to 0.14 eV under the measured ones in Hara's thesis (Kyoto University). So these values are this method's, and aren't known to be a real contact's.", "properties": {}}, "notes": ["with one cell, the barrier is that of the arrangement found, and another search could give a different one", "on this polar face the barrier is rough, as the potential's slope in the semiconductor's middle is followed in a straight line to the face", "every interface is clean and at 0 K; the search lets the outer 3 to 4 Å of each crystal mix, which for a reactive metal can take up most or all of the contact, as that may be only 11 Å thick", "the search is short and can miss the lowest arrangement, and the barriers have no image lowering or band bending", "the k-mesh is shifted to leave out the zone's centre, so states at a band's very edge aren't sampled; a negative barrier means that the Fermi level lies in the band, and its size is rough", "VASP supplied the band edges' small steps from the k-mesh to the true extrema, and the spin–orbit shift", "the search could add or remove outer atoms, so the element that meets the contact needn't be the one that usually ends this face"], "caution": "Some of these results are doubtful; see the notes after them.", "electron_barrier_eV": -0.02, "hole_barrier_eV": 2.93, "hse06_band_gap_eV": 2.91, "interface_energy_J_per_m2": 1.41, "interface_energy_with_no_reservoir_J_per_m2": 2.75, "values_are": "means over the cells", "cells_without_a_result": 0, "barrier_standard_error_eV": 0.27, "barrier_standard_error_is": "from the 0.27 eV by which such a contact's cells usually scatter", "chemical_potentials_against_the_elements_eV": {"Si": -0.36, "C": -0.36, "Ta": -1.02, "B": -0.51}, "cells": [{"contact_face": "(0001)", "contact_strains_percent": [-0.4, -0.4], "area_angstrom2": 24.6, "formula": "C24B24Si27Ta15", "electron_barrier_eV": -0.02, "hole_barrier_eV": 2.93, "interface_energy_J_per_m2": 1.41, "rough_electron_barrier_at_the_opposite_face_eV": 0.27, "k_mesh": [6, 6, 1], "largest_force_eV_per_angstrom": 0.037, "relaxation_settled": true, "thickest_mixed_layer_angstrom": 0.0, "contact_atoms": 39, "contact_atoms_over_3.6_angstrom_from_the_semiconductors": 30, "structure_from_the_learned_potential": {"lattice_angstrom": [[0.0, 5.329, 0.0], [-4.615, -2.664, 0.0], [-1.548, -0.879, 37.205]], "species": ["B", "B", "B", "B", "B", "B", "Ta", "Ta", "Ta", "Si", "Si", "Si", "C", "C", "C", "Si", "Si", "Si", "C", "C", "C", "Si", "Si", "Si", "C", "C", "C", "Si", "Si", "Si", "C", "C", "C", "Si", "Si", "Si", "C", "C", "C", "Si", "Si", "Si", "C", "C", "C", "Si", "Si", "Si", "C", "C", "C", "Si", "Si", "Si", "C", "C", "C", "Si", "Si", "Si", "Ta", "Ta", "Ta", "B", "B", "B", "B", "B", "B", "Ta", "Ta", "Ta", "B", "B", "B", "B", "B", "B", "Ta", "Ta", "Ta", "B", "B", "B", "B", "B", "B", "Ta", "Ta", "Ta"], "cartesian_positions_angstrom": [[-3.071, 1.772, -13.245], [-1.533, -0.893, -13.245], [-4.61, -0.893, -13.245], [-3.071, -0.005, -13.226], [-4.609, -2.67, -13.226], [-1.533, 2.659, -13.226], [-4.61, 0.884, -11.626], [-3.072, -1.781, -11.626], [-1.533, 0.884, -11.626], [-1.536, 4.439, -9.727], [0.001, 1.776, -9.727], [-3.074, 1.776, -9.727], [-1.538, 4.439, -7.868], [-3.077, 1.775, -7.868], [-4.615, -0.89, -7.868], [-4.615, 2.663, -7.23], [-3.077, -0.002, -7.23], [-1.539, 2.663, -7.23], [-3.079, -0.0, -5.351], [-0.001, -0.002, -5.351], [-1.539, 2.664, -5.351], [-0.001, 1.775, -4.712], [-1.54, 4.441, -4.712], [-3.077, 1.776, -4.712], [0.0, 1.776, -2.831], [-1.538, 4.441, -2.831], [-3.077, 1.776, -2.831], [-1.538, 0.888, -2.204], [-3.077, -1.776, -2.204], [0.0, 3.553, -2.204], [-1.538, 0.888, -0.317], [-3.077, -1.776, -0.317], [0.0, 3.553, -0.317], [-3.077, 0.0, 0.314], [0.0, 0.0, 0.314], [-1.538, 2.664, 0.314], [-3.077, 0.0, 2.206], [0.0, 0.0, 2.206], [-1.538, 2.664, 2.206], [-1.538, 0.888, 2.831], [-3.077, -1.776, 2.831], [0.0, 3.553, 2.831], [-1.538, 0.889, 4.73], [-3.076, -1.775, 4.73], [0.0, 3.554, 4.73], [0.0, 1.777, 5.34], [-1.538, 4.441, 5.34], [-3.077, 1.777, 5.34], [-4.614, -0.886, 7.25], [-1.537, 4.442, 7.251], [-3.076, 1.777, 7.251], [-4.614, 2.667, 7.855], [-3.076, 0.001, 7.855], [-1.538, 2.666, 7.855], [-3.079, 0.001, 9.777], [-4.617, 2.665, 9.777], [-1.541, 2.665, 9.777], [-4.617, -0.887, 10.379], [-3.078, 1.778, 10.379], [-1.54, 4.442, 10.379], [-3.08, 0.004, 12.423], [-1.541, 2.669, 12.423], [-0.003, 5.333, 12.423], [-1.542, 0.892, 13.992], [-0.003, 3.557, 13.992], [-3.08, 3.557, 13.992], [-0.003, 1.78, 14.008], [-1.541, 4.444, 14.008], [-3.08, 1.78, 14.008], [-0.003, 5.332, 15.639], [-1.541, 2.667, 15.639], [-3.079, 0.003, 15.639], [-3.08, 1.78, 17.312], [-0.003, 1.78, 17.312], [-1.541, 4.444, 17.312], [-0.003, 3.556, 17.314], [-1.542, 0.892, 17.314], [-3.08, 3.556, 17.314], [-0.003, 5.332, 18.984], [-1.541, 2.668, 18.984], [-3.08, 0.003, 18.984], [-3.08, 1.78, 20.644], [-0.003, 1.78, 20.644], [-1.541, 4.444, 20.644], [-0.003, 3.557, 20.646], [-1.542, 0.892, 20.646], [-3.08, 3.557, 20.646], [-0.003, 5.332, 22.304], [-1.541, 2.668, 22.304], [-3.08, 0.003, 22.304]]}, "structure_relaxed_in_r2scan": {"lattice_angstrom": [[0.0, 5.329, 0.0], [-4.615, -2.664, 0.0], [-1.537, -0.886, 37.183]], "species": ["B", "B", "B", "B", "B", "B", "Ta", "Ta", "Ta", "Si", "Si", "Si", "C", "C", "C", "Si", "Si", "Si", "C", "C", "C", "Si", "Si", "Si", "C", "C", "C", "Si", "Si", "Si", "C", "C", "C", "Si", "Si", "Si", "C", "C", "C", "Si", "Si", "Si", "C", "C", "C", "Si", "Si", "Si", "C", "C", "C", "Si", "Si", "Si", "C", "C", "C", "Si", "Si", "Si", "Ta", "Ta", "Ta", "B", "B", "B", "B", "B", "B", "Ta", "Ta", "Ta", "B", "B", "B", "B", "B", "B", "Ta", "Ta", "Ta", "B", "B", "B", "B", "B", "B", "Ta", "Ta", "Ta"], "cartesian_positions_angstrom": [[-3.078, 1.776, -13.231], [-1.54, -0.888, -13.231], [-4.617, -0.888, -13.231], [-3.079, 0.0, -13.203], [-4.618, -2.664, -13.203], [-1.541, 2.665, -13.203], [-4.616, 0.888, -11.616], [-3.078, -1.776, -11.616], [-1.54, 0.888, -11.616], [-1.539, 4.439, -9.746], [-0.001, 1.776, -9.746], [-3.076, 1.776, -9.746], [-1.536, 4.439, -7.863], [-3.074, 1.775, -7.863], [-4.612, -0.89, -7.863], [-4.613, 2.663, -7.241], [-3.074, -0.001, -7.241], [-1.536, 2.663, -7.241], [-3.077, -0.001, -5.345], [-0.0, -0.0, -5.345], [-1.539, 2.664, -5.345], [-0.0, 1.776, -4.721], [-1.538, 4.44, -4.721], [-3.077, 1.776, -4.721], [0.0, 1.776, -2.831], [-1.538, 4.441, -2.831], [-3.077, 1.776, -2.831], [-1.538, 0.888, -2.204], [-3.077, -1.776, -2.204], [0.0, 3.553, -2.204], [-1.538, 0.888, -0.317], [-3.077, -1.776, -0.317], [0.0, 3.553, -0.317], [-3.077, 0.0, 0.314], [0.0, 0.0, 0.314], [-1.538, 2.664, 0.314], [-3.077, 0.0, 2.206], [0.0, 0.0, 2.206], [-1.538, 2.664, 2.206], [-1.538, 0.888, 2.831], [-3.077, -1.776, 2.831], [0.0, 3.553, 2.831], [-1.538, 0.889, 4.72], [-3.077, -1.776, 4.72], [-0.0, 3.553, 4.72], [-0.0, 1.777, 5.343], [-1.538, 4.442, 5.343], [-3.077, 1.777, 5.343], [-4.615, -0.887, 7.234], [-1.539, 4.442, 7.233], [-3.077, 1.778, 7.233], [-4.616, 2.665, 7.859], [-3.077, 0.001, 7.859], [-1.539, 2.665, 7.859], [-3.076, 0.0, 9.746], [-4.614, 2.665, 9.746], [-1.538, 2.665, 9.746], [-4.613, -0.888, 10.393], [-3.075, 1.776, 10.393], [-1.537, 4.441, 10.393], [-3.077, 0.001, 12.47], [-1.538, 2.666, 12.47], [-0.0, 5.33, 12.47], [-1.541, 0.891, 14.027], [-0.003, 3.555, 14.027], [-3.079, 3.555, 14.027], [-0.002, 1.778, 14.023], [-1.54, 4.443, 14.023], [-3.078, 1.778, 14.023], [-0.002, 5.331, 15.673], [-1.54, 2.667, 15.673], [-3.078, 0.002, 15.673], [-3.083, 1.781, 17.342], [-0.006, 1.781, 17.342], [-1.544, 4.446, 17.342], [-0.001, 3.555, 17.336], [-1.54, 0.89, 17.336], [-3.078, 3.555, 17.336], [-0.003, 5.332, 19.006], [-1.542, 2.668, 19.006], [-3.08, 0.003, 19.006], [-3.08, 1.78, 20.65], [-0.003, 1.78, 20.65], [-1.542, 4.444, 20.65], [-0.001, 3.555, 20.656], [-1.54, 0.89, 20.656], [-3.078, 3.555, 20.656], [-0.002, 5.332, 22.292], [-1.54, 2.667, 22.292], [-3.079, 0.003, 22.292]]}}], "notes_on_the_results": {"notes": ["at electron barriers under 0.04 eV the Fermi level is inside r²SCAN's own conduction band, whose electrons may hold the barrier up", "the search could add or remove atoms at the chemical potentials given, as if from a reservoir, and the interface energy includes what that gained; had the two crystals been their only source, with pure elements left over, the same cells would give 2.75 J/m², or less if those elements reacted in turn"]}, "run_times": ["structure search with the learned potential PET-MAD, 2 runs (90 to 210 atoms): 644 to 888 s each on 16 vCPUs (AMD EPYC).", "r²SCAN relaxation in our DFT code (90 atoms): 90 s on 16 vCPUs (Intel Xeon).", "r²SCAN single point in our DFT code (90 atoms): 107 s on 16 vCPUs (AMD EPYC)."]}